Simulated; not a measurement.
{"formula": "ZnAl2S4", "space_group": "Fd-3m", "property": "point defect", "of": {"defect": "interstitial H"}, "method": {"name": "DD-RSH-CAM supercell at one k-point, with the atoms held where r²SCAN left them after a search in PBEsol, and corrected for its size", "program": "VASP 6.6.1, with our DFT code for the band gap and the permittivities, and pydefect 0.10.1 for the correction", "known_error": "Hydrogen's levels were 0.13 eV from measured ones on average in eight semiconductors, though in wide gaps it came out deep where a shallow state is also seen."}, "notes": ["Charges from +1 to −1 were calculated, in a supercell of 56 atoms whose images lie 10.0 Å apart. There, at one mean-value k-point, away from Γ, VASP relaxed ten defect structures with PBEsol, and then, with r²SCAN, the best at each charge that the defect held. A relaxation stops, often at its first step in the second functional, once it is predicted to gain under 4 meV more in the first or 8 meV in the second, and that gain is counted. One that runs out of steps may have up to 50 meV left. The size correction (after Kumagai and Oba) uses a static permittivity of 10.6.", "VASP then ran DD-RSH-CAM on four of the defect's structures and on the perfect cell, with the atoms held. Those are the states that were stable in r²SCAN or might become so, and the hybrid hasn't tested any other charge. The valence-band top is the perfect cell's highest level, moved by r²SCAN's step from its k-point to the true top, and the gap of 3.9 eV is DD-RSH-CAM's by our DFT code. DD-RSH-CAM's share of exact exchange falls from 100% at short range to 17% at long range, which is the inverse of the crystal's electronic permittivity, and is half way between at 0.4 Å.", "Only its likeliest places were calculated, so a lower one may have been missed. Only the nearest neighbours are listed, so longer bonds may be left out.", "The remaining notes are on the crystal's structure and ground state.", "The gap in r²SCAN is typically 20 to 30% too narrow, by our tests."], "structure": {"origin_choice": 2, "cell": {"a": 10.017}, "sites": [["Zn", "8a", 0.125, 0.125, 0.125], ["Al", "16d", 0.5, 0.5, 0.5], ["S", "32e", 0.2593, 0.2593, 0.2593]], "relaxed_in": "r²SCAN", "starting_structure": "a measured one from the Crystallography Open Database"}, "values": {"host_band_gap_eV": 3.86, "stable_charges": [1, -1], "transition_levels": [{"charges": "+1/-1", "above_valence_band_eV": 2.63, "below_conduction_band_eV": 1.23}]}, "ground_state": {"method": "r²SCAN", "program": "our DFT code", "energy_above_hull_meV_per_atom": 0, "magnetic_order": "none"}, "notes_on_the_results": {"notes": ["As the Fermi level rises through the gap, the defect's charge goes from +1 to −1. (+1/−1) lies 2.63 eV above the valence-band top and 1.23 eV below the conduction-band bottom. It takes more than one electron at once (negative U), and there the charge 0 lies 0.55 eV higher.", "Counting from the valence-band top, the study from r²SCAN's energies, in HSE06's gap of 3.4 eV, has (+1/−1) at 2.31 eV. That puts (+1/−1) 1.12 eV below HSE06's conduction-band bottom.", "At a charge of +1, it has 1 S at 1.37 Å. At a charge of −1, it has 2 Zn at 1.68 to 1.73 Å."]}, "run_times": {"this_property": ["Our DFT code, r²SCAN DFPT permittivity and Born charges with their ground state (14 atoms, 4×4×4 k-mesh, further k-points of its own for the field's response): 13 s on 16 vCPUs (AMD EPYC).", "Our DFT code, RPA@r²SCAN dielectric matrix at one q-point with its ground state (14 atoms, 4 k-points, 1,048 empty bands, 150 eV screening cutoff): 24 s on 16 vCPUs (AMD EPYC).", "Our DFT code, DD-RSH-CAM single point (14 atoms, 4×4×4 k-mesh): 21 s on 16 vCPUs (AMD EPYC).", "Our DFT code, DD-RSH-CAM's screened stand-in single point with band energies (14 atoms, 4×4×4 k-mesh, bands at 1 k-point): 42 s on 16 vCPUs (AMD EPYC).", "Our DFT code, r²SCAN single point (14 atoms, 4×4×4 k-mesh): 5 s on 4 vCPUs (Intel Xeon).", "Our DFT code, HSE06 single point with band energies (14 atoms, 4×4×4 k-mesh, bands at 1 k-point): 45 s on 16 vCPUs (Intel Xeon).", "Our DFT code, r²SCAN single point with band energies (14 atoms, 4×4×4 k-mesh, bands at 4 k-points): 5 s on 4 vCPUs (Intel Xeon).", "Our DFT code, r²SCAN DFPT Γ-point phonons, permittivity and Born charges with their ground state (14 atoms, 4×4×4 k-mesh, further k-points of its own for the field's response): 23 s on 16 vCPUs (Intel Xeon).", "pydefect, finite-size charge corrections, 20 runs: 2 to 4 s each on 4 vCPUs, summing to 53 s.", "Its runs, timed or not, include those on the perfect crystal, and the semilocal search for the defect's structures."]}}